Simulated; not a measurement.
{"material": "amorphous SiO₂/largely crystalline HfO₂ with an oxide layer of 75% Ta and 25% Ce", "family": "dipole layers between amorphous silica and largely crystalline hafnia", "design": {"dopant": "Ce", "codopant": "Ta", "share": 75}, "added_cations_1e14_per_cm2": {"Ce": 1.81, "Ta": 5.44}, "method": "Learned potentials made this structure. NEP89 quenched the two films, and PET-MAD relaxed them, and then, with every mass set to 25 u, melted the middle of the stack at 5000 K, held it at 3200 K for 4.5 ps, cooled it to 1400 K in 9 ps and then to 100 K, and relaxed it. r²SCAN at 500 eV (PAW, Γ point, dipole correction) then relaxed it for up to 12 steps, towards 0.12 eV/Å. Atoms tagged 0 stayed where the potentials put them, and those tagged 2 moved as one body. The undoped stacks' and crystalline oxides' values were calculated beforehand in the DFT code, with the same PAW files. A threshold shift is the vacuum step of a blank, which is the same stack with a layer of HfO₂, less this stack's.", "check_against_measurements": "This method missed its check: for six elements, differences between mean shifts were 0.32 V off, where 0.25 was allowed and predicting no change gives 0.44. That supports a large change's direction, and not its size. The other quantities are unchecked. No measured shift was compared for Ce.", "limits": "There is no silicon channel, gate metal or fixed charge, and the layer was put at the interface by hand. The potentials have no explicit long-range electrostatics. PET-MAD's energies favour large dipoles more than r²SCAN's do, so it probably exaggerates differences between layers. The slab's free faces can set its gap. The melt's height is fixed by an assumed volume for each oxide, which the added thickness mostly repeats.", "note": "This is one small glass. Its step scatters from glass to glass by 0.6 to 1.2 V, depending on the layer, so only the mean of many is a prediction. A state's shares are as the DFT code divides it among the atoms, and another division would give other shares.", "zero_of_the_shifts": "The blank only adds HfO₂ to HfO₂, which should shift nothing, yet its vacuum step lies 0.26 ± 0.05 V from that of the stack with no layer, for an unknown cause. So the zero of these shifts is unsure by about that much, and those from the blank were mostly more negative than the measured ones.", "threshold_shift_of_all_cells_V": {"mean": -0.377, "standard_error": 0.063, "cells": 125, "mean_from_the_stack_with_no_layer": -0.113}, "r2SCAN": {"vacuum_step_hafnia_less_silica_eV": -0.658, "slab_gap_eV": 1.497, "highest_filled_state_shares": {"Si": 0.0, "O": 0.96, "Hf": 0.04, "Ta": 0.0, "Ce": 0.0}, "lowest_empty_state_shares": {"Si": 0.0, "O": 0.04, "Hf": 0.0, "Ta": 0.0, "Ce": 0.96}, "threshold_shift_V": -0.715, "largest_force_left_eV_per_angstrom": 0.119, "dopants": {"Ce": {"effective_coordination_number": 4.22, "oxygen_bond_angstrom": 2.18, "share_of_its_oxygens_on_Si": 0.12, "share_of_its_oxygens_on_Hf": 0.88}, "Ta": {"effective_coordination_number": 5.44, "oxygen_bond_angstrom": 1.961, "share_of_its_oxygens_on_Si": 0.23, "share_of_its_oxygens_on_Hf": 0.63}}, "Si_O_Si_bridges": 44, "oxygens_on_one_Si": 8, "O_O_bonds": 0}, "structure_from_the_learned_potentials": {"cell_angstrom": [10.5, 10.5, 29.0], "elements": "Si Si Si O Si O Si O O O O Si Si Si Si O O Si O Si Si O O Si O Si O O Si O O Si O Si O Si Si O Si Si Si O O O O O O O O Si O O O O Si O O O O O O O O O O O O O O O O O O Hf Hf O O O O O O O O O Hf O O O O O O O O Hf O O O Hf O Hf O O Hf O Hf Hf Hf O O O Hf O O Hf Hf O O Hf O O Hf Hf O O O Hf Hf O O Hf Hf O Hf O O O O Hf Hf O O Hf O O O Ta O O O O O O Ta O O O O O O Ce O Ta O Ce Ta O O O Ta Ta O", "tags": "101111000111011101011101101001101000010001110000010101001001000001010111211112112111222122212111221211221122222222112222112121111211212112121221111111111111111111111111111", "positions_angstrom": [[2.709, 9.602, 13.303], [4.583, 10.281, 6.008], [6.022, 6.602, 11.188], [0.758, 0.679, 11.014], [7.877, 1.654, 13.245], [8.314, 4.071, 9.987], [7.96, 3.932, 8.394], [3.571, 0.845, 5.25], [2.392, 4.998, 7.512], [9.104, 8.141, 13.266], [5.941, 6.806, 9.586], [8.811, 7.37, 11.853], [2.43, 1.911, 5.767], [4.729, 1.21, 12.938], [4.766, 2.857, 10.423], [4.202, 1.757, 11.503], [4.439, 0.126, 7.611], [3.334, 5.702, 11.007], [9.932, 1.533, 7.266], [7.374, 3.849, 11.3], [9.887, 1.48, 11.029], [0.846, 6.791, 14.286], [4.771, 2.489, 8.788], [1.767, 10.098, 10.391], [6.6, 5.183, 11.666], [3.667, 1.329, 8.412], [3.15, 6.419, 9.575], [2.744, 3.464, 5.339], [8.448, 7.494, 6.565], [10.251, 10.254, 18.257], [2.62, 1.648, 16.415], [3.612, 7.319, 6.295], [1.918, 5.538, 11.755], [7.721, 10.218, 5.826], [0.664, 5.128, 5.646], [2.115, 6.365, 8.343], [6.062, 6.389, 8.033], [10.338, 3.048, 11.318], [2.249, 4.91, 5.887], [8.604, 1.15, 8.12], [9.87, 1.815, 5.662], [6.326, 2.788, 10.717], [0.951, 9.106, 9.374], [9.411, 8.037, 10.499], [9.361, 3.34, 5.325], [0.924, 1.578, 5.198], [7.606, 2.42, 7.935], [9.434, 7.773, 7.842], [8.337, 8.736, 5.524], [10.346, 7.889, 9.185], [4.711, 6.505, 7.173], [6.352, 1.048, 12.973], [7.852, 10.403, 7.439], [8.943, 0.946, 12.234], [9.651, 4.77, 6.068], [9.295, 4.494, 7.641], [0.672, 6.497, 9.059], [6.132, 10.405, 5.481], [3.072, 6.178, 5.239], [9.497, 5.889, 11.898], [4.128, 8.732, 5.709], [7.008, 7.414, 7.258], [8.808, 6.131, 5.734], [6.715, 4.896, 8.023], [2.352, 7.602, 7.304], [4.288, 10.141, 13.229], [8.712, 0.802, 5.083], [2.313, 9.285, 11.736], [2.51, 1.845, 7.394], [9.064, 1.108, 9.668], [7.168, 7.612, 11.748], [3.996, 4.231, 10.704], [8.694, 1.689, 23.844], [3.442, 6.883, 19.73], [8.768, 10.338, 19.745], [4.729, 7.321, 18.228], [4.752, 10.348, 18.36], [8.664, 3.44, 21.889], [1.77, 3.445, 13.323], [9.381, 2.051, 17.557], [1.009, 8.675, 23.917], [4.711, 8.698, 20.256], [7.434, 5.06, 19.796], [2.098, 8.609, 19.947], [4.818, 5.177, 22.374], [8.697, 8.681, 23.853], [8.661, 10.428, 21.897], [8.557, 8.984, 15.757], [5.938, 3.431, 22.077], [3.448, 1.682, 23.856], [8.666, 6.939, 21.888], [4.316, 1.663, 20.347], [0.694, 6.934, 22.088], [2.808, 3.162, 19.847], [3.992, 3.428, 18.384], [9.944, 5.181, 20.243], [3.449, 8.672, 23.844], [7.408, 6.93, 23.47], [1.883, 1.308, 19.55], [10.074, 5.185, 22.375], [5.856, 0.783, 15.901], [7.227, 7.349, 18.049], [7.402, 3.435, 23.47], [3.414, 6.911, 21.896], [8.436, 6.819, 19.698], [3.34, 10.436, 19.796], [10.074, 8.68, 22.386], [3.408, 10.434, 21.899], [3.409, 3.422, 21.89], [3.447, 5.168, 23.85], [10.074, 1.683, 22.382], [1.007, 1.683, 23.912], [1.004, 5.183, 23.908], [7.405, 10.432, 23.478], [7.511, 1.654, 16.781], [6.461, 7.376, 14.611], [0.686, 3.433, 22.091], [2.158, 10.429, 23.487], [6.258, 8.678, 23.901], [0.687, 10.43, 22.104], [8.821, 3.479, 19.494], [5.751, 4.24, 18.792], [6.253, 5.182, 23.899], [2.188, 9.966, 17.768], [8.694, 5.189, 23.84], [0.744, 5.36, 18.456], [9.531, 4.035, 15.945], [7.376, 10.397, 18.271], [9.375, 4.617, 17.893], [2.157, 6.925, 23.48], [5.665, 6.746, 16.374], [8.938, 6.083, 15.658], [4.817, 1.682, 22.379], [9.974, 8.744, 20.214], [6.255, 1.688, 23.903], [7.075, 2.695, 18.64], [7.389, 8.668, 20.125], [4.825, 8.676, 22.377], [0.875, 1.487, 17.687], [5.933, 10.432, 22.093], [0.486, 2.471, 15.645], [2.158, 3.429, 23.478], [5.94, 6.927, 22.079], [4.737, 5.328, 20.248], [6.022, 4.978, 17.064], [0.798, 8.644, 18.528], [4.488, 6.621, 11.749], [5.699, 8.851, 16.541], [1.117, 5.263, 16.393], [1.08, 3.325, 18.55], [7.875, 3.2, 12.704], [0.588, 8.23, 16.365], [0.343, 4.539, 12.405], [7.738, 3.34, 15.83], [2.092, 7.047, 17.951], [10.072, 7.101, 18.454], [3.994, 2.008, 14.139], [8.187, 1.064, 14.71], [2.746, 8.649, 14.604], [3.996, 10.402, 16.331], [1.784, 0.416, 13.765], [2.001, 6.873, 15.793], [9.528, 1.67, 20.246], [6.886, 9.348, 14.574], [2.034, 2.106, 14.555], [9.984, 4.317, 13.977], [2.196, 5.238, 19.868], [3.794, 6.394, 15.702], [9.684, 7.608, 15.079], [6.092, 8.828, 18.675], [2.905, 0.474, 9.599]]}, "structure_after_r2SCAN": {"cell_angstrom": [10.5, 10.5, 29.0], "elements": "Si Si Si O Si O Si O O O O Si Si Si Si O O Si O Si Si O O Si O Si O O Si O O Si O Si O Si Si O Si Si Si O O O O O O O O Si O O O O Si O O O O O O O O O O O O O O O O O O Hf Hf O O O O O O O O O Hf O O O O O O O O Hf O O O Hf O Hf O O Hf O Hf Hf Hf O O O Hf O O Hf Hf O O Hf O O Hf Hf O O O Hf Hf O O Hf Hf O Hf O O O O Hf Hf O O Hf O O O Ta O O O O O O Ta O O O O O O Ce O Ta O Ce Ta O O O Ta Ta O", "tags": "101111000111011101011101101001101000010001110000010101001001000001010111211112112111222122212111221211221122222222112222112121111211212112121221111111111111111111111111111", "positions_angstrom": [[2.849, 9.604, 13.158], [4.583, 10.281, 6.008], [6.072, 6.648, 11.181], [0.793, 0.623, 10.963], [7.977, 1.7, 13.159], [8.342, 4.125, 9.965], [7.96, 3.932, 8.394], [3.571, 0.845, 5.25], [2.392, 4.998, 7.512], [9.194, 8.213, 13.129], [5.951, 6.801, 9.579], [8.87, 7.415, 11.746], [2.43, 1.911, 5.767], [4.841, 1.254, 12.838], [4.798, 2.916, 10.385], [4.251, 1.793, 11.432], [4.439, 0.126, 7.611], [3.402, 5.775, 10.968], [9.932, 1.533, 7.266], [7.422, 3.921, 11.284], [9.954, 1.473, 10.95], [0.97, 6.886, 14.072], [4.771, 2.489, 8.788], [1.81, 10.07, 10.324], [6.659, 5.247, 11.702], [3.667, 1.329, 8.412], [3.186, 6.477, 9.537], [2.744, 3.464, 5.339], [8.448, 7.494, 6.565], [10.399, 10.315, 17.964], [2.724, 1.714, 16.209], [3.612, 7.319, 6.295], [1.979, 5.628, 11.691], [7.721, 10.218, 5.826], [0.664, 5.128, 5.646], [2.115, 6.365, 8.343], [6.062, 6.389, 8.033], [10.406, 3.042, 11.138], [2.249, 4.91, 5.887], [8.604, 1.15, 8.12], [9.87, 1.815, 5.662], [6.353, 2.887, 10.693], [1.021, 9.102, 9.271], [9.469, 8.145, 10.437], [9.361, 3.34, 5.325], [0.924, 1.578, 5.198], [7.606, 2.42, 7.935], [9.434, 7.773, 7.842], [8.337, 8.736, 5.524], [10.389, 7.914, 9.138], [4.711, 6.505, 7.173], [6.458, 1.114, 12.854], [7.852, 10.403, 7.439], [9.028, 0.968, 12.169], [9.651, 4.77, 6.068], [9.295, 4.494, 7.641], [0.677, 6.492, 9.06], [6.132, 10.405, 5.481], [3.072, 6.178, 5.239], [9.525, 5.929, 11.746], [4.128, 8.732, 5.709], [7.008, 7.414, 7.258], [8.808, 6.131, 5.734], [6.715, 4.896, 8.023], [2.352, 7.602, 7.304], [4.417, 10.178, 13.084], [8.712, 0.802, 5.083], [2.409, 9.24, 11.627], [2.51, 1.845, 7.394], [9.078, 1.07, 9.644], [7.231, 7.685, 11.65], [4.05, 4.303, 10.659], [8.865, 1.746, 23.542], [3.601, 6.934, 19.445], [8.926, 10.392, 19.455], [4.847, 7.4, 17.919], [4.926, 10.413, 18.081], [8.834, 3.497, 21.588], [1.863, 3.403, 13.03], [9.506, 2.149, 17.284], [1.18, 8.732, 23.616], [4.894, 8.752, 19.951], [7.573, 5.103, 19.532], [2.269, 8.659, 19.681], [4.989, 5.235, 22.072], [8.868, 8.739, 23.552], [8.832, 10.486, 21.596], [8.683, 9.018, 15.577], [6.109, 3.488, 21.776], [3.619, 1.739, 23.554], [8.837, 6.997, 21.586], [4.483, 1.731, 20.033], [0.864, 6.991, 21.786], [2.952, 3.226, 19.566], [4.111, 3.512, 18.086], [10.092, 5.243, 19.957], [3.62, 8.73, 23.542], [7.578, 6.988, 23.168], [2.038, 1.366, 19.281], [10.244, 5.243, 22.073], [5.981, 0.837, 15.66], [7.35, 7.366, 17.768], [7.573, 3.492, 23.168], [3.585, 6.968, 21.594], [8.576, 6.847, 19.406], [3.503, 10.502, 19.51], [10.245, 8.738, 22.085], [3.579, 10.492, 21.597], [3.58, 3.479, 21.588], [3.618, 5.226, 23.548], [10.245, 1.74, 22.08], [1.178, 1.741, 23.61], [1.175, 5.24, 23.606], [7.576, 10.49, 23.176], [7.625, 1.692, 16.562], [6.588, 7.38, 14.349], [0.857, 3.49, 21.79], [2.329, 10.486, 23.185], [6.429, 8.736, 23.6], [0.858, 10.488, 21.802], [8.968, 3.53, 19.241], [5.893, 4.268, 18.534], [6.424, 5.239, 23.597], [2.367, 10.012, 17.525], [8.865, 5.247, 23.539], [0.888, 5.419, 18.201], [9.622, 4.06, 15.743], [7.531, 10.442, 17.981], [9.495, 4.695, 17.649], [2.328, 6.982, 23.179], [5.785, 6.758, 16.112], [9.066, 6.118, 15.438], [4.988, 1.74, 22.078], [10.157, 8.825, 19.918], [6.426, 1.745, 23.601], [7.215, 2.732, 18.395], [7.563, 8.716, 19.821], [4.996, 8.734, 22.075], [0.998, 1.558, 17.442], [6.104, 10.489, 21.791], [0.583, 2.496, 15.39], [2.329, 3.486, 23.177], [6.11, 6.984, 21.777], [4.896, 5.395, 19.947], [6.172, 5.011, 16.816], [0.953, 8.704, 18.274], [4.537, 6.69, 11.735], [5.849, 8.89, 16.243], [1.253, 5.295, 16.143], [1.195, 3.384, 18.303], [7.988, 3.246, 12.642], [0.752, 8.293, 16.149], [0.418, 4.568, 12.196], [7.842, 3.366, 15.555], [2.243, 7.092, 17.687], [10.218, 7.159, 18.181], [4.118, 2.057, 14.035], [8.328, 1.05, 14.586], [2.93, 8.657, 14.45], [4.125, 10.468, 16.089], [1.936, 0.415, 13.63], [2.157, 6.897, 15.57], [9.701, 1.714, 19.941], [7.058, 9.352, 14.34], [2.14, 2.147, 14.343], [10.148, 4.377, 13.791], [2.344, 5.301, 19.598], [3.933, 6.364, 15.431], [9.83, 7.649, 14.912], [6.248, 8.872, 18.385], [2.938, 0.478, 9.591]]}, "run_times": ["melt and quench of 2 cells with the learned potential PET-MAD, 64 runs (171 atoms): 2,213 to 5,624 s each on 4 vCPUs (AMD EPYC, Intel Xeon).", "r²SCAN relaxation, 128 runs (171 atoms): 453 to 12,162 s each on 16 vCPUs (AMD EPYC, Intel Xeon).", "HSE06 single point, 4 runs (171 atoms): 829 to 1,451 s each on 16 vCPUs (Intel Xeon)."]}